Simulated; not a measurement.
{"formula": "Mg30ZnMnO32", "space_group": "P4/mmm", "property": "magnetic ground state among collinear orders", "method": {"name": "r²SCAN+U (U = 1.7 eV on Mn)", "program": "dft", "known_error": "On oxides and halides with a U in our tests, it told rightly whether a magnet has a net moment or is an antiferromagnet in 158 of 184, missed measured ordered moments by 0.3 μB on average, and gave an order to 10 of 11 that really have none. Its competing phases and elements may have used any of our builds. Put on one zero, their energies agreed within 0.13 meV per atom in nine of ten, but about one magnetic run in fifty ended in another state."}, "notes": ["The moments are spins alone, and a site's is that within a sphere whose radius is about 0.4 of its atom's shortest bond.", "A label such as O2 counts that element's sites, in the structure's order.", "In our tests on oxides of divalent Mn or Ni, the gap in r²SCAN with a U was mostly too narrow, by up to 1.8 eV."], "caution": "Some of these results are doubtful; see the notes after them.", "structure": {"cell": {"a": 8.431, "c": 8.433}, "sites": [["Mg", "1a", 0, 0, 0], ["Mg", "1c", 0.5, 0.5, 0], ["Mg", "2e", 0, 0.5, 0.5], ["Mg", "2f", 0, 0.5, 0], ["Mg", "4j", 0.2499, 0.2499, 0], ["Mg", "4k", 0.2489, 0.2489, 0.5], ["Mg", "8s", 0.2498, 0, 0.25], ["Mg", "8t", 0.2489, 0.5, 0.2491], ["Zn", "1b", 0, 0, 0.5], ["Mn", "1d", 0.5, 0.5, 0.5], ["O", "2g", 0, 0, 0.2468], ["O", "2h", 0.5, 0.5, 0.2434], ["O", "4i", 0, 0.5, 0.249], ["O", "4l", 0.2499, 0, 0], ["O", "4m", 0.2519, 0, 0.5], ["O", "4n", 0.2492, 0.5, 0], ["O", "4o", 0.2436, 0.5, 0.5], ["O", "8r", 0.25, 0.25, 0.2504]], "relaxed_in": "r²SCAN+U (U = 1.7 eV on Mn)", "starting_structure": "a calculated one from the Materials Project"}, "values": {"magnetic_order": "ferromagnetic", "kind_of_order_is_decided_in_this_method": false, "net_moment_μB_per_formula_unit": 5.0, "magnetisation_T": 0.097, "site_moments_μB": {"Mn": 4.2, "O2": 0.04, "O7": 0.04}}, "ground_state": {"method": "r²SCAN+U", "program": "dft", "energy_above_hull_meV_per_atom": 7}, "notes_on_the_results": {"notes": ["The magnetic order is undecided, since the lowest states are too close to rank with confidence. One of them has opposed spins and no net moment, and the values are for another. The spins lie 8.4 Å or more apart and hardly couple, so they would be paramagnetic at all but the lowest temperatures.", "This is the lowest state found from six collinear starts. With the full k-points, and relaxed only where that promised a gain, the best other state, in which the share of Mn–Mn pairs that are opposed is 1/3 at 8.43 Å, lies within 0.1 meV per Mn of it."]}}